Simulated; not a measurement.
{"formula": "BaH2TeO2F4", "space_group": "Pmn2_1", "property": "electronic permittivity and Born charges", "method": {"name": "HSE06 perturbation theory, with the ions held, on the structure from r²SCAN", "program": "dft", "known_error": "In our tests of HSE06 on 19 crystals without moments, the electronic permittivity was typically 2% from the measured one, and at worst 35% too low, but no tested crystal was molecular or hydrogen-bonded."}, "notes": ["The indices and the reflectance, at normal incidence, hold well below the gap and above the vibrations, and the polarisability is by Clausius and Mossotti's relation. A single permittivity is a mean over directions, and the single index and the reflectance follow from the mean electronic permittivity. The principal indices are listed lowest first, and the birefringence is their spread.", "Tensors have x along a and y in the plane of a and b, and a Born tensor is that of the atom at its site's listed position, with a row for each direction of the field. An element's sites are numbered in the structure's order.", "The structure's stability wasn't tested in HSE06.", "The values leave out spin–orbit coupling.", "The remaining notes are on the crystal's structure and ground state.", "The gap in r²SCAN is typically 20 to 30% too narrow, by our tests.", "With spin–orbit coupling a gap in r²SCAN is usually too narrow, so it needn't be nearer the real one than the gap without."], "caution": "The crystal's structure or ground state is in some doubt; see the notes after the results.", "values": {"electronic_permittivity": 2.6, "refractive_index": 1.61, "principal_refractive_indices": [1.571, 1.63, 1.634], "birefringence": 0.063, "reflectance_below_the_gap": 0.055, "electronic_polarisability_Å3_per_formula_unit": 11.3, "electronic_permittivity_tensor": [[2.66, 0, 0], [0, 2.67, 0], [0, 0, 2.47]], "born_charges_e": [{"site": "Ba", "mean": 2.7, "tensor": [[2.38, 0, 0], [0, 3.13, 0.2], [0, 0.06, 2.6]]}, {"site": "H", "mean": 0.54, "tensor": [[0.6, -0.11, -0.48], [0.04, 0.19, -0.13], [-0.28, 0.05, 0.82]]}, {"site": "Te", "mean": 4.43, "tensor": [[4.79, 0, 0], [0, 5.0, -0.07], [0, -0.04, 3.5]]}, {"site": "O", "mean": -1.51, "tensor": [[-1.88, -0.39, 0.73], [-0.39, -1.06, 0.46], [0.36, 0.2, -1.59]]}, {"site": "F1", "mean": -1.13, "tensor": [[-0.67, 0, 0], [0, -1.24, -0.44], [0, -0.26, -1.49]]}, {"site": "F2", "mean": -1.36, "tensor": [[-0.77, 0, 0], [0, -1.69, -0.29], [0, -0.4, -1.62]]}, {"site": "F3", "mean": -1.35, "tensor": [[-1.59, 0.69, -0.12], [0.67, -1.73, -0.1], [-0.22, 0.02, -0.73]]}]}, "structure": {"cell": {"a": 8.236, "b": 7.057, "c": 4.697}, "sites": [["Ba", "2a", 0, -0.1439, 0], ["H", "4b", 0.2075, 0.4564, -0.0607], ["Te", "2a", 0, 0.3604, 0.3103], ["O", "4b", 0.1695, 0.5139, 0.1167], ["F", "2a", 0, 0.2376, -0.0657], ["F", "2a", 0, 0.6922, 0.5092], ["F", "4b", 0.1699, 0.1314, 0.3455]], "relaxed_in": "r²SCAN", "starting_structure": "a calculated one from the Open Quantum Materials Database"}, "ground_state": {"method": "r²SCAN", "program": "dft", "energy_above_hull_meV_per_atom": 38, "magnetic_order": "none"}, "notes_on_the_results": {"notes": ["The remaining notes are on the crystal's structure and ground state.", "The crystal's relaxation moved far from the starting structure."]}, "run_times": {"this_property": ["HSE06 single point (20 atoms, 12 k-points): 9 s on 16 vCPUs (AMD EPYC).", "HSE06 DFPT permittivity and Born charges with their ground state (20 atoms, 12 k-points, further k-points of its own for the field's response): 32 s on 16 vCPUs (AMD EPYC).", "Together these used 11 vCPU-minutes."]}}